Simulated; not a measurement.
{"material": "AlN with Sr on 12.5% of the cation sites and Ge on 12.5% of the cation sites, stress-free", "series": ["AlN with 6 X on cation sites and 6 Ge on cation sites, in a cell of 48 formula units, stress-free: the element X changes", "AlN with 6 Sr on cation sites and 6 X on cation sites, in a cell of 48 formula units, stress-free: the element X changes", "AlN with n Sr on cation sites and n Ge on cation sites, in a cell of 48 formula units, stress-free: the number n changes"], "method": "Plane-wave PAW DFT in our DFT code, with static nuclei, in a neutral periodic cell of 48 formula units, Al36Sr6Ge6N48. Structures were searched with the learned potential PET-MAD, which also proposed the steps, and relaxed on r²SCAN+rVV10's forces at the k-point (¼, ¼, ¼). Values in r²SCAN, PBEsol and LDA are each relaxed again in that functional, on its own lattice, and HSE06's are single points on the r²SCAN+rVV10 structures. Energies, gaps and charges are taken on four k-points that include Γ, after a search for lower electronic states, which also tries spin in the main method, and in the others if the gap is narrow. A gap is between the last filled and the first empty level there, a defect's included. The smooth cutoff is centred at 570 eV, or 510 eV in HSE06. The cell's size and c/a are free, and it keeps its hexagonal or cubic shape. The cations are in one fixed quasi-random arrangement. Coordinations are Hoppe's effective ones, with their weighted bond lengths. The layered structure is the wurtzite's own cell, relaxed with each column's mean buckling held at zero, so it needn't be a minimum. Rock salt and zinc blende have a quasi-random arrangement of their own. Two cells' levels are lined up by the mean electrostatic potential at their N atoms. There is no vibrational, surface or interface energy.", "known_errors": ["The checks against measurements give mean differences, for r²SCAN+rVV10 unless another method is named. Our marks were set beforehand. A value's is in brackets, and changes between compositions or stresses have to be within 50% of their size, with 80% going the right way.", "The lattice constant a, against AlScN and GaScN films: 0.8% off on 13 values (mark 1%); the changes are 31% off; 9 of 9 go the right way. This met our marks.", "The ratio c/a, against AlScN, AlBN, GaScN and ZnMgO films: 0.9% off on 20 values (mark 1.5%); the changes are 33% off; 12 of 12 go the right way. This met our marks.", "The HSE06 gap, against AlScN, AlBN, AlYN and ZnMgO films: 12% off on 13 values (mark 10%); the changes are 39% off; 7 of 8 go the right way. This missed our marks.", "The dopant's share past which rock salt is lower than wurtzite, against where it first appears in films: 33% off on 4 values (mark 25%). This missed our marks. It's 49% against 35 to 40% in AlScN, 37% against 58% in ZnMgO, and 19% against 30% in AlCrN.", "Other dopants weren't checked, nor the effects of vacancies or strain.", "VASP's r²SCAN+rVV10 differs by 1% on 7 energies (of 339 meV per formula unit on average).", "In undoped crystals, on 33 energies (of 350 meV per formula unit on average), the differences from the RPA are 3% for r²SCAN+rVV10, 5% for r²SCAN, 9% for PBEsol, 6% for LDA and 4% for HSE06.", "A doped cell's stress-free phases are searched twice, the second time harder. So a lower form may remain.", "Another quasi-random arrangement of the dopants changed 36 energies between phases by 5% on average, and 27 meV per formula unit at most."], "energy_over_the_wurtzite_phase_meV_per_formula_unit": {"layered hexagonal (held flat)": {"r²SCAN+rVV10": 340.7, "r²SCAN": 350.5, "PBEsol": 290.6, "LDA": 292.1, "HSE06": 339.8, "methods_agree_on_the_sign": "yes"}, "zinc blende": {"r²SCAN+rVV10": 32.1, "r²SCAN": 32.8, "PBEsol": 29.8, "LDA": 29.9, "HSE06": 35.3, "methods_agree_on_the_sign": "yes"}}, "lowest_of_these": {"r²SCAN+rVV10": "wurtzite", "r²SCAN": "wurtzite", "PBEsol": "wurtzite", "LDA": "wurtzite", "HSE06": "wurtzite"}, "changes": {"from": "AlN, stress-free", "the layered hexagonal (held flat) phase's energy over the wurtzite phase's, in meV per formula unit": {"r²SCAN+rVV10": 123.3, "r²SCAN": 123.1, "PBEsol": 105.9, "LDA": 110.9, "HSE06": 123.9, "methods_agree_on_the_sign": "yes"}, "the zinc blende phase's energy over the wurtzite phase's, in meV per formula unit": {"r²SCAN+rVV10": -15.8, "r²SCAN": -15.5, "PBEsol": -14.7, "LDA": -15.2, "HSE06": -17.0, "methods_agree_on_the_sign": "yes"}, "the wurtzite phase's gap, in eV": {"r²SCAN+rVV10": -3.17, "r²SCAN": -3.18, "PBEsol": -2.83, "LDA": -2.98, "HSE06": -3.06, "methods_agree_on_the_sign": "yes"}, "the wurtzite phase's last filled and first empty levels, in eV": {"HSE06": [1.67, -1.39]}}, "phases": {"wurtzite": {"search": "PET-MAD relaxed 51 starts, of which 51 kept this phase, and r²SCAN+rVV10 refined 2.", "r²SCAN+rVV10": {"a_A": 3.211, "c_A": 5.151, "c_over_a": 1.604, "mean_u": 0.3815, "least_and_most_buckling_of_a_column_A": [0.16, 0.79], "volume_per_cation_site_A3": 23.0, "by_element": {"Al": {"coordination": 3.8, "bond_A": 1.902, "bader_charge_e": 2.49}, "Ge": {"coordination": 3.9, "bond_A": 1.89, "bader_charge_e": 2.02}, "Sr": {"coordination": 4.2, "bond_A": 2.373, "bader_charge_e": 1.41}, "N": {"coordination": 3.5, "bond_A": 1.903, "bader_charge_e": -2.29}}}, "r²SCAN": {"a_A": 3.217, "c_A": 5.16}, "PBEsol": {"a_A": 3.218, "c_A": 5.156}, "LDA": {"a_A": 3.192, "c_A": 5.113}, "gap_eV": {"r²SCAN+rVV10": 1.72, "r²SCAN": 1.72, "PBEsol": 1.28, "LDA": 1.44, "HSE06": 2.57}}, "layered hexagonal (held flat)": {"r²SCAN+rVV10": {"a_A": 3.412, "c_A": 4.353, "c_over_a": 1.276, "mean_u": 0.5, "least_and_most_buckling_of_a_column_A": [0.0, 0.0], "volume_per_cation_site_A3": 21.94, "by_element": {"Al": {"coordination": 4.1, "bond_A": 1.948, "bader_charge_e": 2.5}, "Ge": {"coordination": 4.4, "bond_A": 1.945, "bader_charge_e": 2.06}, "Sr": {"coordination": 4.8, "bond_A": 2.349, "bader_charge_e": 1.38}, "N": {"coordination": 3.8, "bond_A": 1.953, "bader_charge_e": -2.31}}}, "r²SCAN": {"a_A": 3.416, "c_A": 4.369}, "PBEsol": {"a_A": 3.424, "c_A": 4.338}, "LDA": {"a_A": 3.397, "c_A": 4.294}, "gap_eV": {"r²SCAN+rVV10": 1.81, "r²SCAN": 1.83, "PBEsol": 1.26, "LDA": 1.41, "HSE06": 2.67}, "last_filled_and_first_empty_levels'_shifts_from_the_wurtzite_phase_eV": {"HSE06": [0.11, 0.21]}}, "rock salt": {"search": "PET-MAD relaxed 27 starts, of which 0 kept this phase, and r²SCAN+rVV10 refined 2.", "not_found": "In r²SCAN+rVV10 it distorted past our own limit of 0.40 Å rms. It ended 0.57 Å rms from that lattice's sites. That end lies at +460.6 meV per formula unit from the wurtzite phase."}, "zinc blende": {"search": "PET-MAD relaxed 51 starts, of which 51 kept this phase, and r²SCAN+rVV10 refined 2.", "r²SCAN+rVV10": {"a_A": 4.512, "volume_per_cation_site_A3": 22.97, "by_element": {"Al": {"coordination": 3.9, "bond_A": 1.906, "bader_charge_e": 2.48}, "Ge": {"coordination": 3.9, "bond_A": 1.886, "bader_charge_e": 2.0}, "Sr": {"coordination": 4.0, "bond_A": 2.362, "bader_charge_e": 1.41}, "N": {"coordination": 3.5, "bond_A": 1.905, "bader_charge_e": -2.29}}}, "r²SCAN": {"a_A": 4.519}, "PBEsol": {"a_A": 4.52}, "LDA": {"a_A": 4.483}, "gap_eV": {"r²SCAN+rVV10": 2.13, "r²SCAN": 2.14, "PBEsol": 1.61, "LDA": 1.77, "HSE06": 2.95}, "last_filled_and_first_empty_levels'_shifts_from_the_wurtzite_phase_eV": {"HSE06": [-0.29, 0.09]}}}, "r²SCAN+rVV10_structure_of_the_wurtzite_phase": {"cell_A": [[9.634, 0.0, 0.0], [0.0, 11.125, 0.0], [0.0, 0.0, 10.302]], "fractional_positions": {"Al": "0.9974 0.9920 0.9970; 0.1627 0.2589 0.0043; 0.9993 0.1644 0.2475; 0.1582 0.4135 0.2540; 0.9954 0.9985 0.5001; 0.1546 0.2617 0.4948; 0.9916 0.1697 0.7445; 0.1525 0.4183 0.7403; 0.0008 0.4978 0.9960; 0.9935 0.6641 0.2551; 0.1599 0.9209 0.2563; 0.9945 0.5038 0.5057; 0.1452 0.7503 0.4972; 0.9918 0.6669 0.7457; 0.1526 0.9045 0.7488; 0.3285 0.1740 0.2540; 0.5012 0.4204 0.2401; 0.5035 0.2585 0.4860; 0.3217 0.4970 0.0215; 0.5095 0.7299 0.0051; 0.5085 0.9216 0.2647; 0.5174 0.7472 0.4950; 0.5168 0.8961 0.7439; 0.8353 0.2588 0.9909; 0.6706 0.1633 0.2582; 0.6737 0.9984 0.5022; 0.8342 0.2455 0.5013; 0.6684 0.1718 0.7339; 0.8381 0.4175 0.7449; 0.6813 0.4998 0.0090; 0.8344 0.7476 0.9921; 0.8338 0.9207 0.2592; 0.6724 0.5012 0.4998; 0.8354 0.7528 0.5052; 0.6827 0.6654 0.7444; 0.8421 0.9142 0.7464", "Ge": "0.1579 0.7424 0.0071; 0.5033 0.2664 0.0171; 0.3304 0.6642 0.2502; 0.3260 0.4956 0.4936; 0.8402 0.4127 0.2542; 0.6770 0.6674 0.2550", "Sr": "0.3433 0.9913 0.9902; 0.3324 0.0044 0.4987; 0.3236 0.1597 0.7406; 0.5039 0.4136 0.7674; 0.3344 0.6866 0.7563; 0.6683 0.0090 0.9845", "N": "0.9968 0.0005 0.1855; 0.1574 0.2540 0.1902; 0.9968 0.1652 0.4330; 0.1529 0.4268 0.4333; 0.0024 0.0066 0.6875; 0.1255 0.2670 0.6732; 0.9995 0.1650 0.9386; 0.1647 0.4218 0.9395; 0.9963 0.4991 0.1883; 0.1611 0.7473 0.1956; 0.9886 0.6602 0.4357; 0.1305 0.9008 0.4284; 0.9945 0.5051 0.6905; 0.1260 0.7567 0.6724; 0.0006 0.6585 0.9432; 0.1403 0.8910 0.9380; 0.3342 0.0003 0.2319; 0.5085 0.2501 0.2015; 0.3262 0.2129 0.4289; 0.5035 0.4305 0.4305; 0.3340 0.9458 0.7254; 0.5223 0.2365 0.6556; 0.3394 0.2082 0.9663; 0.5017 0.4344 0.0099; 0.3217 0.4987 0.2077; 0.5061 0.7403 0.1965; 0.3304 0.6677 0.4365; 0.5334 0.9000 0.4373; 0.3049 0.4884 0.6645; 0.5435 0.7464 0.6662; 0.3259 0.6597 0.9917; 0.5183 0.8641 0.9183; 0.6707 0.0013 0.2147; 0.8327 0.2539 0.1851; 0.6729 0.1675 0.4374; 0.8359 0.4121 0.4364; 0.6764 0.0014 0.6955; 0.8324 0.2528 0.6869; 0.6583 0.2181 0.9211; 0.8398 0.4204 0.9386; 0.6827 0.5028 0.1983; 0.8328 0.7508 0.1882; 0.6783 0.6617 0.4325; 0.8351 0.9152 0.4452; 0.6988 0.5112 0.6754; 0.8368 0.7521 0.6895; 0.6766 0.6526 0.9413; 0.8586 0.8989 0.9268"}}, "run_times": ["one phase's search with PET-MAD, and its r²SCAN+rVV10 relaxations in our DFT code, 6 runs (96 atoms): 191 to 626 s each on 4 vCPUs (AMD EPYC).", "one route's r²SCAN+rVV10 relaxations and elastic bands in our DFT code, with starts and steps from PET-MAD (96 atoms): 914 s on 4 vCPUs (AMD EPYC).", "r²SCAN+rVV10 single points in our DFT code, with a search for lower electronic states and Bader charges (96 atoms): 530 s on 8 vCPUs (AMD EPYC 9755).", "the phases, bands and saddle relaxed again in r²SCAN, in our DFT code, with steps from PET-MAD (96 atoms): 543 s on 8 vCPUs (AMD EPYC 9755).", "r²SCAN single points in our DFT code, with a search for lower electronic states (96 atoms): 94 s on 8 vCPUs (AMD EPYC 9755).", "the phases, bands and saddle relaxed again in PBEsol, in our DFT code, with steps from PET-MAD (96 atoms): 442 s on 8 vCPUs (AMD EPYC 9755).", "PBEsol single points in our DFT code, with a search for lower electronic states (96 atoms): 82 s on 8 vCPUs (AMD EPYC 9755).", "the phases, bands and saddle relaxed again in LDA, in our DFT code, with steps from PET-MAD (96 atoms): 655 s on 8 vCPUs (AMD EPYC 9755).", "LDA single points in our DFT code, with a search for lower electronic states (96 atoms): 82 s on 8 vCPUs (AMD EPYC 9755).", "HSE06 single points in our DFT code, with a search for lower electronic states (96 atoms): 31 s on one H100."]}